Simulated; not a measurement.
{"formula": "Ba2SrTe2", "space_group": "P4/mbm", "property": "orbital make-up of the electronic states", "method": {"name": "r²SCAN+rVV10, with Löwdin's projections of the states", "program": "our DFT code", "known_error": "In our tests on 61 crystals, our DFT code and VASP agreed within 0.05 eV on a centre and 1 point on a share nine times in ten, but another choice of orbitals often changes a share by 10 to 60% of itself, and typically moves a centre by 0.1 eV, or by 0.3 for an early metal's d and 0.7 for a metal's p."}, "notes": ["Our DFT code projects the states on free atoms' orbitals, made orthogonal by Löwdin's method, and our own script averages over energy, so counts and shares are approximate.", "A shell's centre is the mean energy of the middle 80% of its filled states, over all its element's atoms, and its marks are the means around their 10% and 90% points. Its count includes its share of the bonds, so a formally empty shell has one too.", "Energies are from the Fermi level, and states are counted down to −17 eV. A shell may have gaps between its marks, so its centre is a mean and needn't be a level. Weight in a distant band can pull a mark far out, and the centre too.", "Densities of states are of both spins, and are converged to about 5%, except beside narrow peaks and in dips. Those at the Fermi level are averaged over about 0.1 eV, so beside a steep edge they take in its tail.", "The rest of the states lies in shells that aren't named, such as most elements' outer s, or in no orbital, as between the atoms. Most metals' empty p shells aren't projected on, so their neighbours' counts and shares take in part of that weight.", "The empty d shells of Ba and Sr are projected on for the shares, and not for the counts.", "The d shells of Ba and Sr are wide enough to take in part of the neighbours' states, so their weight at the Fermi level can be too high.", "These states are calculated without spin–orbit coupling, which would split Ba 5p and Te 5p."], "structure": {"cell": {"a": 9.113, "c": 4.797}, "sites": [["Ba", "4g", 0.1507, 0.6507, 0], ["Sr", "2b", 0, 0, 0.5], ["Te", "4h", 0.3444, 0.8444, 0.5]], "relaxed_in": "r²SCAN+rVV10", "starting_structure": "a calculated one from the Alexandria database"}, "values": {"filled_shells": {"Ba 5p": {"electrons_per_atom": 6.0, "centre_eV": -14.9, "lower_mark_eV": -15.2, "upper_mark_eV": -14.6}, "Te 5s": {"electrons_per_atom": 1.9, "centre_eV": -11.93, "lower_mark_eV": -12.6, "upper_mark_eV": -11.7}, "Te 5p": {"electrons_per_atom": 5.4, "centre_eV": -3.66, "lower_mark_eV": -4.5, "upper_mark_eV": -2.8}}, "states_at_the_fermi_level_per_eV_per_atom": 0.19, "mean_states_per_eV_per_atom_in_ranges_from_the_fermi_level": {"−1.5 to 0 eV": 0.27, "−0.3 to 0 eV": 0.4, "0 to 0.3 eV": 0.21, "0 to 1.5 eV": 0.9}, "shares_at_the_fermi_level_percent": {"Ba 5d": 65, "Sr 4d": 15, "Te 5p": 3, "Te 5s": 1, "the rest": 17}, "states_at_the_fermi_level_per_eV_per_atom_of_its_element": {"Ba 5d": 0.31, "Sr 4d": 0.14, "Te 5s": 0.003, "Te 5p": 0.014}}, "ground_state": {"method": "r²SCAN+rVV10", "program": "our DFT code", "energy_above_hull_meV_per_atom": 47, "magnetic_order": "none"}, "notes_on_the_results": {"notes": ["Within 1.5 eV of the Fermi level the density of states, per eV and atom and averaged over about 0.1 eV, is highest (1.47) at +0.90 eV. Unaveraged, it is under 0.002, as in a gap or a very light band, from about −2.63 to −1.43 eV."]}, "run_times": {"this_property": ["Our DFT code, r²SCAN+rVV10 single point with density of states, 2 runs (10 atoms, 128 k-points, 896-point k-mesh for the density of states): 31 to 35 s each on 16 vCPUs (AMD EPYC).", "Of these, the runs added for the analysis of the shells (methods run: r²SCAN+rVV10) used 8.3 vCPU-minutes.", "Of these, the runs added for the analysis of the Fermi level (methods run: r²SCAN+rVV10) used 9.3 vCPU-minutes.", "A calculation may also rest on runs that weren't added for it."]}}